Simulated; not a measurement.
{"formula": "Sr3Au2Zn2Sb4", "space_group": "P-3m1", "property": "electric field gradients and quadrupole couplings", "method": {"name": "r²SCAN+rVV10", "program": "dft", "known_error": "These runs use's own PAW data, which differ from the ground state's."}, "notes": ["The gradients are for atoms at rest. Vzz is the tensor's principal value of largest size. A coupling is the size of eQVzz/h, for the isotope's tabulated quadrupole moment Q (Stone, IAEA, INDC(NDS)-0833, 2021). A site's number counts its element's sites in the structure's order.", "Spin–orbit coupling is left out, which can move the gradients at and beside Au and Sb. In our tests it moved some heavy elements' by next to nothing, and Bi's in Bi₂Se₃ by over half."], "caution": "Some of these results are doubtful; see the notes after them.", "structure": {"cell": {"a": 4.637, "c": 16.246}, "sites": [["Sr", "1a", 0, 0, 0], ["Sr", "2c", 0, 0, 0.27], ["Au", "2d", "1/3", "2/3", 0.1364], ["Zn", "2d", "1/3", "2/3", 0.5643], ["Sb", "2d", "1/3", "2/3", 0.3945], ["Sb", "2d", "1/3", "2/3", 0.8657]], "relaxed_in": "r²SCAN+rVV10", "starting_structure": "a calculated one, made by putting other elements into a structure from the Materials Project or the Crystallography Open Database and relaxing it with the learned potential PET-OMat"}, "values": {"sites": {"Sr1": {"Vzz_1e21_V_per_m2": 0.02}, "Sr2": {"Vzz_1e21_V_per_m2": 0.15, "asymmetry": 0.0, "isotope": "87Sr", "quadrupole_coupling_size_MHz": 1.11, "highest_NQR_line_MHz": 0.185}, "Au": {"Vzz_1e21_V_per_m2": 41.3, "asymmetry": 0.0, "Vzz_axis": "along c", "isotope": "197Au", "quadrupole_coupling_size_MHz": 547, "highest_NQR_line_MHz": 273}, "Zn": {"Vzz_1e21_V_per_m2": -0.44, "asymmetry": 0.0, "isotope": "67Zn", "quadrupole_coupling_size_MHz": 1.3, "highest_NQR_line_MHz": 0.39}, "Sb1": {"Vzz_1e21_V_per_m2": -9.95, "asymmetry": 0.0, "isotope": "121Sb", "quadrupole_coupling_size_MHz": 131, "highest_NQR_line_MHz": 39.2}, "Sb2": {"Vzz_1e21_V_per_m2": -21.2, "asymmetry": 0.0, "isotope": "121Sb", "quadrupole_coupling_size_MHz": 278, "highest_NQR_line_MHz": 83.5}}}, "ground_state": {"method": "r²SCAN+rVV10", "program": "dft", "energy_above_hull_meV_per_atom": 10, "magnetic_order": "none"}, "notes_on_the_results": {"notes": ["By Löwdin's projections in the DFT code, Au's d orbitals hold 9.68 electrons, and dxy + dx²−y² − (dxz + dyz)/2 − dz² is −0.06, with z along the axis of Vzz. These counts move charge from anions to cations, so they compare only between sites with like neighbours, and to about 0.03 electron. A positive imbalance makes Vzz more positive, but uneven p orbitals, which aren't counted, often outweigh it.", "The gradient at Au is less sure than the known error says. Those of linear gold(I) were 11 to 38% too small, and those of square-planar gold(III) up to 1.9 mm/s off, most of all where the measured one is near zero.", "At Sr1, Sr2, Zn, Sb1 and Sb2, a coarser mesh of k-points may change the gradient by up to a quarter, or by 0.04 × 10²¹ V/m² where it is small.", "At Sr1 the asymmetry comes out as 0.00, and 87Sr's coupling and highest NQR line as 0.115 and 0.019 MHz. Only Vzz is given as a value, and it shows only that the gradient is near zero, since in a metal so small a one may be mostly the k-mesh's noise.", "The remaining notes are on the crystal's structure and ground state.", "The ground state's bands, in r²SCAN+rVV10, touch or overlap only slightly, and that functional can close a real gap."]}, "run_times": {"this_property": ["r²SCAN+rVV10 single point with electric field gradients (11 atoms, 784 k-points): 46 s on 4 vCPUs (Intel Xeon).", "r²SCAN+rVV10 single point with electric field gradients on a coarser k-mesh as a check (11 atoms, 324 k-points): 31 s on 4 vCPUs (Intel Xeon).", "r²SCAN+rVV10 single point (11 atoms, 324 k-points): 13 s on 16 vCPUs (AMD EPYC).", "Together these used 8.6 vCPU-minutes."]}}